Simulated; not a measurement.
{"formula": "Sc11Nb3O24", "space_group": "P1", "property": "point defect", "of": {"defect": "W on Nb's site", "site": ["Nb", "1a", 0.6062, 0.0791, 0.7762]}, "method": {"name": "r²SCAN supercell at one k-point, searched from several starting structures in PBEsol, relaxed in VASP, given its energies by single points in our DFT code, corrected for its size, and set against HSE06's band edges", "program": "VASP 6.6.1 for the supercells' structures, with our DFT code for their energies, our DFT code for the band edges and the permittivity, and pydefect 0.10.1 for the correction", "known_error": "Twenty donors' levels were 0.15 eV from measured ones on average, but the seven deeper than 0.1 eV were 0.4 off and the worst 1.4; formation energies were 0.5 eV off for Schottky and Frenkel pairs, nearly all in halides, and a like calculation of neutral oxygen vacancies was 0.8 eV off. All those tests but the oxygen vacancies' had VASP's energies for the supercells, and not our DFT code's. The cells weren't relaxed again in our DFT code, which would usually change the energies only slightly. A capture's relaxation and emission peak are more sensitive to that."}, "notes": ["Charges from +1 to −1 were calculated, in a supercell of 114 atoms whose images lie 9.3 Å apart. There, at one mean-value k-point, away from Γ, VASP relaxed twelve defect structures with PBEsol, and then, with r²SCAN, the best at each charge that the defect held. A relaxation stops, often at its first step in the second functional, once it is predicted to gain under 4 meV more in the first or 8 meV in the second, and that gain is counted. One that runs out of steps may have up to 50 meV left. The size correction (after Kumagai and Oba) uses a static permittivity of 25 to 35 by axis. Of three sites it is on the one that is lowest at a charge of +1, by 0.08 and 0.67 eV in PBEsol. Its other charges were started only there, and on another site its levels may differ.", "Only the nearest neighbours are listed, so longer bonds may be left out. In such a compound of Nb, HSE06's gap may be too wide as well as too narrow, and the levels' depths err with it. The edges' error also passes into the formation energies of charged states, and of those with a shallow or localised carrier.", "Spin–orbit coupling is left out, though it is strong in the 5d shell of W, so any level or spin that involves that shell is less sure.", "The remaining notes are on the crystal's structure and ground state.", "In a wide-gap oxide of Ti, V, Nb, Ta, Mo or W, the gap in r²SCAN is typically 0 to 15% below the measured edge of absorption, by our tests."], "caution": "Some of these results are doubtful; see the notes after them.", "values": {"host_band_gap_eV": 4.8, "stable_charges": [1, 0], "further_charges_may_be_stable": true, "transition_levels": [{"charges": "+1/0", "above_valence_band_eV": 3.92, "below_conduction_band_eV": 0.88}], "formation_energy_with_fermi_level_at_valence_band_top_eV": {"+1": -3.45, "0": 0.47}, "formation_energy_with_fermi_level_in_mid_gap_eV": -1.05, "growth_for_these_energies": {"favours_the_defect": "most", "chemical_potentials_from_elements_at_0_K_eV": {"W": 0.0, "Nb": -2.37}, "in_equilibrium_with": ["the phases into which the crystal would decompose, in its place", "elemental W", "solid Sc₂O₃ from the Materials Project", "solid ScNbO₄ from the Materials Project", "solid Sc₆WO₁₂ from Alexandria"]}, "unpaired_electrons": {"+1": 0, "0": 1}, "capture_of_a_carrier": {"charge_before": 0, "captures": "hole", "zero_phonon_line_eV": 3.91, "relaxation_energy_eV": null, "mean_phonon_energy_meV": null, "huang_rhys_factor": null, "classical_barrier_to_nonradiative_capture_eV": null, "emission_peak_if_radiative_eV": null, "emission_width_at_300_K_eV": null}}, "structure": {"cell": {"a": 7.866, "b": 7.887, "c": 7.921, "alpha": 71.33, "beta": 72.25, "gamma": 72.31}, "sites": [["Sc", "1a", 0, 0, 0], ["Sc", "1a", 0.02, 0.7955, 0.6767], ["Sc", "1a", 0.1776, 0.3567, 0.8835], ["Sc", "1a", 0.2123, 0.1602, 0.5556], ["Sc", "1a", 0.3159, 0.971, 0.2177], ["Sc", "1a", 0.4994, 0.4954, 0.4864], ["Sc", "1a", 0.5347, 0.2833, 0.176], ["Sc", "1a", 0.6789, 0.8613, 0.3817], ["Sc", "1a", 0.7099, 0.6495, 0.0634], ["Sc", "1a", 0.8231, 0.4649, 0.7112], ["Sc", "1a", 0.8914, 0.1789, 0.3511], ["Nb", "1a", 0.0995, 0.5815, 0.2858], ["Nb", "1a", 0.3928, 0.6759, 0.8419], ["Nb", "1a", 0.6062, 0.0791, 0.7762], ["O", "1a", 0.0194, 0.2416, 0.7842], ["O", "1a", 0.0208, 0.3498, 0.4033], ["O", "1a", 0.0982, 0.1642, 0.1095], ["O", "1a", 0.1123, 0.9897, 0.4583], ["O", "1a", 0.1904, 0.8041, 0.1544], ["O", "1a", 0.2032, 0.8935, 0.7818], ["O", "1a", 0.2502, 0.5063, 0.0333], ["O", "1a", 0.2794, 0.5882, 0.6887], ["O", "1a", 0.3298, 0.4332, 0.3643], ["O", "1a", 0.3787, 0.2137, 0.6912], ["O", "1a", 0.4371, 0.0641, 0.3713], ["O", "1a", 0.4749, 0.1511, 0.0073], ["O", "1a", 0.52, 0.7443, 0.285], ["O", "1a", 0.5157, 0.8382, 0.8952], ["O", "1a", 0.588, 0.6626, 0.6169], ["O", "1a", 0.6056, 0.4887, 0.9466], ["O", "1a", 0.6918, 0.3027, 0.6441], ["O", "1a", 0.6911, 0.4024, 0.2686], ["O", "1a", 0.742, 0.9841, 0.5552], ["O", "1a", 0.7774, 0.0793, 0.1919], ["O", "1a", 0.8303, 0.9384, 0.8685], ["O", "1a", 0.8809, 0.7072, 0.1903], ["O", "1a", 0.9333, 0.5636, 0.8676], ["O", "1a", 0.9698, 0.6586, 0.5079]], "relaxed_in": "r²SCAN", "starting_structure": "a calculated one from the Materials Project"}, "ground_state": {"method": "r²SCAN", "program": "our DFT code", "energy_above_hull_meV_per_atom": 8, "magnetic_order": "none"}, "notes_on_the_results": {"notes": ["Aligned by the mean electrostatic potential, HSE06's valence-band top lies 0.67 eV below r²SCAN's, and its conduction-band bottom 0.46 eV above r²SCAN's, whose gap is 3.67 eV with the supercell's settings. Unless it is said below, a deep level stays put while those edges move, so its depth changes by that edge's shift.", "The formation energies and levels are from single points in our DFT code with r²SCAN, at the same k-point, on the structures that VASP relaxed: the perfect cell's and the defect's at charges of +1, 0 and −1. The elements' energies are our DFT code's too, as the chemical potentials are. The structures, the spins, the orbitals that decide which states count and the relaxation that follows a capture are VASP's. So are r²SCAN's own gap and band edges above, and the energy by which the perfect crystal traps a carrier, which therefore compares only roughly with the energies here.", "At a charge of +1, it has 6 O at 1.88 to 1.97 Å, where Nb had 6 O at 1.94 to 2.07 Å. At a charge of 0, with one unpaired electron and 72% of the atoms' spin on one W, it has 6 O at 1.94 to 2.01 Å, where Nb had 6 O at 1.94 to 2.07 Å.", "These energies put the crystal 8 meV per atom above its competing phases of other formulas, which is within the functional's error, so it is taken as level with them, which narrows the chemical potentials' range or fixes them.", "At a charge of 0 the defect can capture a hole from the valence-band top, which frees 3.91 eV. The energy that the atoms then give to phonons is too sensitive to the small forces that were left on the initial structure, so it isn't given, and nor is what follows from it. Any error in HSE06's gap passes into these energies. Transitions within W's own d or f shells weren't calculated. The hole is taken from its band's edge, though by this method it first traps itself in this crystal, by 0.62 eV, which would lower the zero-phonon line by as much.", "Where W has a partly filled d or f shell, its levels are less sure, since r²SCAN misplaces such a shell. At a charge of −1 the extra electrons spread widely from each of the search's usual starting structures that settled in PBEsol, whose conduction band lies too low. A DX centre isn't ruled out.", "These numbers aren't settled, and are only for information. With the Fermi level at the valence-band top, the formation energy came out at 5.94 eV at a charge of −1.", "O₂ is taken as no richer than at 1000 K and 1 bar, and all else is at 0 K. With the Fermi level less than 3.45 eV above the valence-band top its energy is below zero, so it would form until it had pushed the Fermi level back."]}, "run_times": {"this_property": ["Our DFT code, r²SCAN single point (38 atoms, 3×3×3 k-mesh): 71 s on 4 vCPUs (AMD EPYC).", "Our DFT code, HSE06 single point with band energies (38 atoms, 12 k-points, bands at 3 k-points): 5.1 min on 16 vCPUs (Intel Xeon).", "Our DFT code, r²SCAN single point with band energies (38 atoms, 60 k-points, bands at 4 k-points): 29 s on 16 vCPUs (AMD EPYC).", "Our DFT code, r²SCAN DFPT Γ-point phonons, permittivity and Born charges with their ground state (38 atoms, 3×3×3 k-mesh, further k-points of its own for the field's response): 4.9 min on 16 vCPUs (AMD EPYC).", "pydefect, finite-size charge corrections, 14 runs: 2 to 4 s each on 4 vCPUs, summing to 40 s.", "Our DFT code, r²SCAN single point, 4 runs (114 atoms, 1 k-point): from 65 s to 3.3 min (spin-polarised) on 4 vCPUs (Intel Xeon), summing to 8.2 min.", "Its runs, timed or not, include those on the perfect crystal, and any on an element, but not those behind its hull of competing phases."]}}